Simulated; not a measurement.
{"formula": "InSb", "space_group": "F-43m", "property": "effective masses", "method": {"name": "r²SCAN+rVV10 without spin–orbit coupling or phonons, as the bare bands' conductivity masses, averaged over each edge's carriers at 300 K", "program": "The DFT code and BoltzTraP2 26.3.1"}, "notes": ["The distance to the next band is the least at one k-point, among the states within 0.1 eV of the edge.", "A density-of-states mass gives the effective density of states at 300 K, and can lie under the conductivity mass where a band isn't parabolic.", "Spin–orbit coupling on its heavy atoms can change the masses markedly.", "Spin–orbit coupling splits a degenerate valence top, and in our tests on nine cubic crystals made the holes' density-of-states mass 1.8 times lighter.", "The remaining notes are on the crystal's structure and ground state.", "With spin–orbit coupling a gap in r²SCAN+rVV10 is usually too narrow, so it needn't be nearer the real one than the gap without."], "caution": "Some of these results are doubtful; see the notes after them.", "structure": {"cell": {"a": 6.522}, "sites": [["In", "4a", 0, 0, 0], ["Sb", "4c", 0.25, 0.25, 0.25]], "relaxed_in": "r²SCAN+rVV10", "starting_structure": "a measured one from the Crystallography Open Database"}, "values": {"electron_mass_mₑ": 0.015, "electron_density_of_states_mass_mₑ": 0.012, "effective_density_of_conduction_states_at_300_K_per_cm3": 3.5e+16, "conduction_bottom_at": "Γ", "distance_to_the_next_conduction_band_eV": 2.98, "hole_mass_mₑ": 0.32, "hole_density_of_states_mass_mₑ": 1.0, "effective_density_of_valence_states_at_300_K_per_cm3": 2.7e+19, "valence_top_at": "Γ", "distance_to_the_next_valence_band_eV": 0.0}, "measured": ["The measured electron mass is 0.013 mₑ, by microwave cyclotron resonance (quoted by Xia et al., arXiv:2109.05241, 2021).", "The measured hole mass is 0.015 mₑ, for light holes (quoted by Buckeridge et al., arXiv:1907.13063, 2019).", "Measured: electron mass 0.0145 m_e.", "Measured: electron mass 0.013 m_e (zinc blende, microwave cyclotron resonance).", "Measured: electron mass 0.014 m_e (approximate).", "Measured: hole mass 0.42 m_e.", "Measured: hole mass 0.4 m_e (density-of-states).", "Measured: hole mass 0.4 m_e."], "ground_state": {"method": "r²SCAN+rVV10", "program": "dft", "energy_above_hull_meV_per_atom": 0, "magnetic_order": "none"}, "notes_on_the_results": {"notes": ["Three bands meet at the valence top.", "Spin–orbit coupling may invert these bands, which would make these masses false.", "The remaining notes are on the crystal's structure and ground state.", "In r²SCAN+rVV10, a gap as narrow as this crystal's is often half the real one, or less."], "on_the_method": {"known_error": "Spin–orbit coupling takes much of this crystal's gap, so these masses can be far off, which our tests don't cover."}}, "run_times": {"this_property": ["r²SCAN+rVV10 single point with band energies, 6 runs (2 atoms, 7×7×7 k-mesh): from 4 s (bands at 35 k-points) to 8 s (bands at 320 k-points) on 4 vCPUs, summing to 36 s.", "BoltzTraP2, band interpolation and Boltzmann transport (2 atoms, 4 bands, 382 irreducible k-points): 18 s on 4 vCPUs (Intel Xeon).", "Together these used 3.6 vCPU-minutes."]}}